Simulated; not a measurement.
{"formula": "Na2Nb2(P2O7)3", "space_group": "P6_3/m", "property": "spin–orbit splittings at the band edges", "method": {"name": "r²SCAN with spin–orbit coupling", "program": "dft", "known_error": "In our tests on 11 semiconductors with no atom heavier than tellurium, r²SCAN's split-off energies were typically 5% under the measured ones (in Carrier and Wei, arXiv:cond-mat/0403409), while its gaps are usually too narrow, and its spin splittings have had only one test against measurement (Sakano et al., arXiv:1205.3005)."}, "notes": ["The bands, and so the gap, were made self-consistent with spin–orbit coupling, with no atom moved.", "The crystal has an inversion, which with time reversal keeps every level twofold, so no band's spins are split.", "The remaining notes are on the crystal's structure and ground state.", "In a wide-gap oxide of Ti, V, Nb, Ta, Mo or W, the gap in r²SCAN is typically 0 to 15% below the measured edge of absorption, by our tests."], "values": {"r²SCAN_gap_without_the_coupling_eV": 3.27, "r²SCAN_gap_with_the_coupling_eV": 3.26, "valence_top_at": "Γ", "conduction_bottom_at": "Γ", "valence_spin_splitting_meV": 0, "valence_spin_splitting_coefficient_α_eV_Å": 0, "conduction_spin_splitting_meV": 0, "conduction_spin_splitting_coefficient_α_eV_Å": 0}, "structure": {"cell": {"a": 9.098, "c": 12.652}, "sites": [["Na", "2a", 0, 0, 0.25], ["Na", "2b", 0, 0, 0], ["Nb", "4f", "1/3", "2/3", 0.0264], ["P", "12i", 0.0223, 0.36, 0.6346], ["O", "6h", 0.4432, 0.3786, 0.25], ["O", "12i", 0.0419, 0.2096, 0.6265], ["O", "12i", 0.1433, 0.5104, 0.5647], ["O", "12i", 0.1612, 0.6771, 0.1134]], "relaxed_in": "r²SCAN", "starting_structure": "a calculated one from the Materials Project"}, "ground_state": {"method": "r²SCAN", "program": "dft", "energy_above_hull_meV_per_atom": 0, "magnetic_order": "none"}, "notes_on_the_results": {"notes": ["Without the coupling, neither edge is a threefold level that lies clear of the other bands, so no split-off energy is given."]}, "run_times": {"this_property": ["r²SCAN+SOC single point with band energies (62 atoms, 18 k-points, with a search for the band edges over many further k-points): 43 s on 16 vCPUs (AMD EPYC)."]}}